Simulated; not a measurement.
{"formula": "ZrCo", "space_group": "Pm-3m", "property": "a calculation that gave no result", "of": "relaxed structure and ground state", "method": {"name": "r²SCAN-L", "program": "VASP 6.6.1", "in_general": "The crystal is relaxed with density functional theory in VASP, a plane-wave PAW code, using r²SCAN-L, a meta-GGA functional that takes the density's Laplacian in place of the orbitals' kinetic energy, with spin. DFT starts from a learned potential's guess (PET-MAD or PET-OMat) where that lies near the starting structure, and from the starting structure too where the guess goes far. A few collinear magnetic orders are tried wherever a moment survives, and the relaxation keeps the starting symmetry unless such an order lowers it. All this is at 0 K, for perfectly ordered crystals, without zero-point energy, spin–orbit coupling, a Hubbard U or long-range dispersion forces. VASP gives the energies, forces and stresses, and our own optimiser moves the atoms and the cell, with the stress corrected for the finite cutoff. With moments it converges badly in VASP at these settings. In our tests on 16 small magnets a tenth of its runs failed, and only four crystals had a result after four or more hours on 16 CPUs. Four elements that it doesn't take here converged in it to energies that seem too low by over 0.1 eV per atom, and a compound could do the same."}, "notes": ["Its times may leave out other runs that it had begun."], "structure": {"relaxed_in": null, "starting_structure": "a measured one from the Crystallography Open Database", "before_relaxation": {"space_group": "Pm-3m", "cell": {"a": 3.194}, "sites": [["Zr", "1a", 0, 0, 0], ["Co", "1b", 0.5, 0.5, 0.5]]}}, "notes_on_the_results": {"notes": ["The electrons did not reach self-consistency."]}, "run_times": {"this_calculation": ["The learned potential PET-OMat, first guess at the structure, which DFT may not use (2 atoms): 5 s on 4 vCPUs (AMD EPYC).", "VASP, r²SCAN-L single point, 8 runs (light settings): from 36 s (2 atoms, 1,372 k-points) to 28 min (4 atoms, 864 k-points, spin-polarised) on 4 vCPUs, summing to 48 min.", "VASP, r²SCAN-L single point, 2 runs (8 atoms, spin-polarised): 10 min (432 k-points, light settings) and 97 min (864 k-points) on 16 vCPUs (AMD EPYC).", "The learned potential PET-OMat, finite-difference Hessian to precondition DFT's relaxation, 4 runs: from 7 s (2 atoms) to 14 s (4 atoms) on 4 vCPUs (AMD EPYC), summing to 43 s.", "VASP, r²SCAN-L relaxation (2 atoms, 1,458 k-points, spin-polarised, 3 steps): 24 min on 4 vCPUs (AMD EPYC).", "VASP, r²SCAN-L relaxation (4 atoms, 1,620 k-points, spin-polarised, 3 steps): 70 min on 16 vCPUs (AMD EPYC).", "VASP, r²SCAN-L relaxation, with its SCF unconverged, 5 runs (spin-polarised): from 38 min (2 atoms, 3,456 k-points) to 86 min (4 atoms, 1,620 k-points) on 16 vCPUs (AMD EPYC), summing to 5.0 h.", "VASP, check of an input that wasn't run, unfinished, 5 runs: 1 to 2 s each on 16 vCPUs, summing to 8 s.", "VASP, r²SCAN-L single point, with its SCF unconverged (8 atoms, 864 k-points, spin-polarised): 81 min on 16 vCPUs (AMD EPYC).", "VASP, r²SCAN-L single point with band energies, with its SCF unconverged, 2 runs (8 atoms, 864 k-points, spin-polarised): 85 min to 2.0 h each on 16 vCPUs (AMD EPYC).", "Together these used 209 vCPU-hours."]}}